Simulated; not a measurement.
{"material": "amorphous La₀.₈Y₀.₂O₁.₅ on monolayer MoS₂", "family": "amorphous insulators on monolayer channels", "design": {"channel": "MoS2", "host": "La", "guest": "Y", "share": 0.2, "nitrogen": 0}, "what": "one cell of amorphous La₀.₈Y₀.₂O₁.₅", "formula": "La29Y7O54", "method": "Quenched from the melt with the learned potential PET-MAD, which also gave the vibrations, and relaxed with its cell in r²SCAN (our DFT code). The gap with vibrations is from one snapshot, so its difference from the gap at rest is noisy. A gap is at Γ. It passes over one filled level for every 20 anions, and up to as many empty ones that are spread over fewer than ten atoms. The optical permittivity is from r²SCAN in VASP.", "check_against_measurements": {"summary": "This method failed its check, against 20 barriers for holes by photoemission on MoS₂ and WS₂ of one or more layers. A change of insulator was 1.31 eV off (root mean square), where 0.5 was allowed and predicting no change gives 1.28. The values were 1.0 eV off, and the worst, one each of TiO₂ and ZnO, 2.5 eV. Three changes of channel on silica were 0.95 eV off, against 0.57. Six conduction edges by internal photoemission were from 0.4 eV too low to 1.4 eV too high. These figures are from before hydrogen was tethered to the anions in the melt. The channel's gap, which the barrier for electrons subtracts, is unchecked, as are the density, the permittivity and the bonds.", "properties": {}}, "caveats": ["By our own rule, a cell is partly crystallised if its cations' strongest Bragg peak is over half a perfect crystal's. Glassy ones have 0.15 to 0.4 of it, and some lie between.", "The hybrid's gaps of these glasses can miss those of real films by about 2 eV either way. Silica's is 9.9 eV against a measured 8.9 (Afanas'ev and Stesmans, 2000)."], "quench_ps": 14.7, "partly_crystallised": true, "density_g_cm3": 6.241, "optical_permittivity_zz": 4.276, "gap_ev": {"r2scan": 4.04, "hse06": 5.061, "dielectric_dependent_pbe0": 5.664, "dielectric_dependent_pbe0_with_vibrations": 5.159}, "cations": {"La": {"anions_around": 6.586, "median_bond_angstrom": 2.468}, "Y": {"anions_around": 6.0, "median_bond_angstrom": 2.293}}, "largest_force_left_ev_angstrom": 0.049, "structure_from_learned_potential": {"lattice_angstrom": [[11.327, 0.0, 0.0], [0.0, 11.327, 0.0], [0.0, 0.0, 11.327]], "sites_fractional": [["La", 0.6252, 0.2196, 0.0697], ["La", 0.9369, 0.2255, 0.9335], ["La", 0.964, 0.7106, 0.632], ["O", 0.4381, 0.3657, 0.4581], ["O", 0.1357, 0.8653, 0.2283], ["O", 0.2221, 0.5129, 0.5669], ["O", 0.4865, 0.8873, 0.1852], ["O", 0.2462, 0.5281, 0.9057], ["La", 0.451, 0.4574, 0.2548], ["O", 0.6527, 0.4806, 0.3385], ["La", 0.6075, 0.7408, 0.7225], ["O", 0.1158, 0.3028, 0.2629], ["O", 0.4655, 0.1933, 0.9352], ["O", 0.9013, 0.8446, 0.002], ["La", 0.0797, 0.4475, 0.4139], ["O", 0.8052, 0.7207, 0.781], ["O", 0.5922, 0.8999, 0.4566], ["O", 0.9175, 0.5418, 0.3452], ["O", 0.8622, 0.1412, 0.7447], ["La", 0.2667, 0.1555, 0.8554], ["O", 0.9525, 0.4616, 0.8725], ["O", 0.9739, 0.104, 0.4834], ["La", 0.6085, 0.7137, 0.3762], ["Y", 0.2669, 0.687, 0.4813], ["La", 0.4743, 0.0189, 0.3347], ["O", 0.7259, 0.1406, 0.5393], ["O", 0.5441, 0.5404, 0.8204], ["La", 0.1395, 0.9692, 0.4045], ["O", 0.1335, 0.2992, 0.9287], ["La", 0.8164, 0.941, 0.8362], ["O", 0.2621, 0.0805, 0.053], ["Y", 0.5899, 0.6512, 0.0325], ["O", 0.9342, 0.0803, 0.0868], ["La", 0.4495, 0.4951, 0.6148], ["O", 0.9402, 0.475, 0.5991], ["O", 0.4769, 0.2168, 0.235], ["La", 0.2868, 0.7223, 0.8481], ["O", 0.0818, 0.6993, 0.8051], ["O", 0.3531, 0.9602, 0.8083], ["Y", 0.8851, 0.2626, 0.5813], ["O", 0.3105, 0.3811, 0.1151], ["La", 0.0961, 0.9447, 0.0383], ["O", 0.9257, 0.9108, 0.6563], ["O", 0.702, 0.7182, 0.1868], ["O", 0.2814, 0.1142, 0.3606], ["La", 0.4582, 0.96, 0.9844], ["La", 0.7484, 0.464, 0.8084], ["O", 0.8979, 0.9287, 0.3107], ["O", 0.1706, 0.6028, 0.317], ["O", 0.0867, 0.2607, 0.6458], ["La", 0.1222, 0.4413, 0.7528], ["Y", 0.9315, 0.6614, 0.9374], ["O", 0.2735, 0.8244, 0.0163], ["La", 0.416, 0.4161, 0.9365], ["O", 0.5223, 0.7781, 0.9079], ["Y", 0.7801, 0.5133, 0.4878], ["O", 0.3443, 0.3347, 0.7335], ["La", 0.6326, 0.1661, 0.723], ["O", 0.9024, 0.3298, 0.1161], ["O", 0.4218, 0.6074, 0.1074], ["O", 0.3282, 0.8715, 0.4179], ["O", 0.3847, 0.7205, 0.6483], ["La", 0.7957, 0.4925, 0.1737], ["La", 0.768, 0.9295, 0.1491], ["Y", 0.2803, 0.208, 0.1904], ["O", 0.4213, 0.6307, 0.3744], ["La", 0.2958, 0.2352, 0.5406], ["O", 0.7615, 0.5754, 0.9831], ["La", 0.4095, 0.9399, 0.6161], ["La", 0.7976, 0.9562, 0.4929], ["O", 0.9875, 0.6059, 0.1125], ["O", 0.5876, 0.4275, 0.0889], ["La", 0.6281, 0.265, 0.4141], ["O", 0.6739, 0.0196, 0.9868], ["O", 0.8141, 0.7232, 0.4766], ["O", 0.4738, 0.132, 0.56], ["O", 0.7206, 0.2832, 0.8879], ["O", 0.0918, 0.7779, 0.4831], ["La", 0.3151, 0.7532, 0.2039], ["O", 0.6422, 0.9521, 0.7182], ["O", 0.7102, 0.1219, 0.2551], ["O", 0.0729, 0.056, 0.8608], ["La", 0.1143, 0.4435, 0.0796], ["La", 0.9825, 0.7279, 0.2933], ["La", 0.9225, 0.1816, 0.2679], ["O", 0.8408, 0.3227, 0.403], ["O", 0.6979, 0.361, 0.6198], ["O", 0.6189, 0.6033, 0.569], ["O", 0.2257, 0.0428, 0.603], ["Y", 0.0457, 0.0627, 0.6728]]}, "structure_after_r2scan": {"lattice_angstrom": [[10.637, -0.071, 0.127], [-0.071, 12.192, 0.014], [0.127, 0.014, 11.315]], "sites_fractional": [["La", 0.6293, 0.2272, 0.0877], ["La", 0.9357, 0.2166, 0.9487], ["La", 0.9682, 0.7188, 0.6277], ["O", 0.3946, 0.3569, 0.4487], ["O", 0.1221, 0.8411, 0.2103], ["O", 0.2375, 0.5442, 0.5835], ["O", 0.5243, 0.8656, 0.1555], ["O", 0.2315, 0.5147, 0.921], ["La", 0.4374, 0.4723, 0.2686], ["O", 0.6438, 0.4655, 0.3464], ["La", 0.6056, 0.7233, 0.7129], ["O", 0.1321, 0.3054, 0.3067], ["O", 0.4602, 0.2381, 0.9568], ["O", 0.8956, 0.8503, 0.9953], ["La", 0.1069, 0.4683, 0.4151], ["O", 0.811, 0.6811, 0.7706], ["O", 0.588, 0.9108, 0.4313], ["O", 0.9228, 0.5224, 0.3415], ["O", 0.8499, 0.1313, 0.7572], ["La", 0.2782, 0.1829, 0.8551], ["O", 0.9656, 0.42, 0.8906], ["O", 0.9682, 0.1154, 0.4918], ["La", 0.6263, 0.7287, 0.3839], ["Y", 0.2969, 0.7061, 0.4969], ["La", 0.4517, 0.0074, 0.2997], ["O", 0.6963, 0.156, 0.5662], ["O", 0.4882, 0.5755, 0.8012], ["La", 0.1159, 0.9408, 0.3974], ["O", 0.1425, 0.2632, 0.0066], ["La", 0.7895, 0.9383, 0.8337], ["O", 0.2969, 0.0612, 0.0498], ["Y", 0.6104, 0.7065, 0.0533], ["O", 0.948, 0.0739, 0.1156], ["La", 0.4545, 0.4611, 0.6178], ["O", 0.9321, 0.4596, 0.6206], ["O", 0.4668, 0.2015, 0.2345], ["La", 0.2927, 0.6886, 0.8464], ["O", 0.0806, 0.6774, 0.8048], ["O", 0.4381, 0.0613, 0.7836], ["Y", 0.8792, 0.2612, 0.5953], ["O", 0.3156, 0.3908, 0.1266], ["La", 0.1106, 0.9514, 0.0361], ["O", 0.9334, 0.9094, 0.6516], ["O", 0.7387, 0.7057, 0.2078], ["O", 0.2273, 0.0885, 0.3098], ["La", 0.4659, 0.9595, 0.9679], ["La", 0.7749, 0.4684, 0.8098], ["O", 0.8867, 0.9051, 0.3349], ["O", 0.1937, 0.574, 0.2707], ["O", 0.0896, 0.2527, 0.6649], ["La", 0.1268, 0.4387, 0.7472], ["Y", 0.9246, 0.6798, 0.9413], ["O", 0.2872, 0.8251, 0.9863], ["La", 0.4379, 0.4381, 0.9548], ["O", 0.6017, 0.8163, 0.9037], ["Y", 0.7741, 0.5002, 0.4886], ["O", 0.3429, 0.35, 0.7562], ["La", 0.6216, 0.1886, 0.7647], ["O", 0.8593, 0.3078, 0.1312], ["O", 0.4372, 0.6186, 0.0836], ["O", 0.323, 0.8681, 0.3947], ["O", 0.3791, 0.7746, 0.6587], ["La", 0.7822, 0.4863, 0.1695], ["La", 0.7808, 0.952, 0.1665], ["Y", 0.2757, 0.2137, 0.1607], ["O", 0.4271, 0.6524, 0.3565], ["La", 0.2502, 0.2052, 0.4785], ["O", 0.7432, 0.5829, 0.9823], ["La", 0.4314, 0.964, 0.6032], ["La", 0.7766, 0.9856, 0.5068], ["O", 0.9812, 0.6045, 0.1023], ["O", 0.5862, 0.4125, 0.113], ["La", 0.6043, 0.2517, 0.4128], ["O", 0.6774, 0.0511, 0.9759], ["O", 0.8208, 0.6887, 0.4775], ["O", 0.4441, 0.1185, 0.4767], ["O", 0.7224, 0.301, 0.8946], ["O", 0.1017, 0.7443, 0.4609], ["La", 0.3094, 0.7407, 0.1942], ["O", 0.6509, 0.9199, 0.6786], ["O", 0.712, 0.1095, 0.2776], ["O", 0.0849, 0.0634, 0.8662], ["La", 0.1155, 0.452, 0.0841], ["La", 0.9622, 0.7094, 0.2851], ["La", 0.9361, 0.1988, 0.2866], ["O", 0.8308, 0.3159, 0.4229], ["O", 0.6675, 0.371, 0.6442], ["O", 0.5984, 0.5994, 0.5576], ["O", 0.2166, 0.0302, 0.5823], ["Y", 0.0433, 0.0626, 0.6795]]}, "run_times": ["r²SCAN and HSE06 on the channel in our DFT code, 2 runs (3 to 12 atoms): 8 to 30 s each on 16 vCPUs (AMD EPYC, Intel Xeon).", "melt, quench and vibrations of the glass with PET-MAD, 6 runs (90 atoms): 1,531 to 1,682 s each on 4 vCPUs (AMD EPYC).", "r²SCAN relaxation of the glass in our DFT code, 6 runs (90 atoms): 115 to 492 s each on 16 vCPUs (AMD EPYC).", "levels of the glass in our DFT code, once with HSE06 and twice with dielectric-dependent PBE0, 6 runs (90 atoms): 257 to 524 s each on 16 vCPUs (AMD EPYC, Intel Xeon).", "melt and quench of the film with PET-MAD, 16 runs (112 atoms): 1,312 to 1,996 s each on 4 vCPUs (AMD EPYC).", "relaxation of the sheet on the film with PET-MAD and D3, 16 runs (148 atoms): 365 to 555 s each on 4 vCPUs (AMD EPYC).", "r²SCAN+rVV10 relaxation of the stack in our DFT code, 16 runs (148 atoms): 80 to 166 s each on 16 vCPUs (AMD EPYC, Intel Xeon)."]}